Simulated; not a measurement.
{"step": "Al(CH3)3Cl* + WOCl3* → Al(CH3)2Cl* + WO(CH3)Cl3*", "face": "W(110)", "about": "Part of a network of reactions for the thermal atomic layer deposition of W on itself. The slab was cut from the crystal at rev-vdW-DF2's lattice (a = 3.172 Å), and is 6.7 Å thick, with its lowest 50% of atoms held. In rev-vdW-DF2's tests of this slab with Cl, CO and an adatom, a finer k-mesh than the energies' moved an energy of adsorption by up to 0.04 eV (2.1%), a wider cell (where the site was the same) by 0.010 eV (0.5%), and more held layers by 0.02 eV (0.8%), where the percentages are of those energies' mean size.", "method": "Plane-wave PAW DFT in our DFT code. rev-vdW-DF2 made the structures and vibrations, from starts that learned potentials proposed, and r²SCAN+rVV10, optB88-vdW and RPBE are single points on those structures. optB88-vdW is close kin to rev-vdW-DF2, so their agreement shows little, and RPBE has no dispersion, so it binds large fragments too weakly. A star marks what is adsorbed. Each fragment is alone in its cell on a clean face, where a film that grows is crowded and rough. Energies are electronic, with no zero-point energy unless they say so. The slab is W100, with its lowest 50 atoms held, in a cell of 1.78 nm² by 25 Å, with a dipole correction. Its k-mesh is 2×2 shifted for structures and 3×3 shifted for energies, which are extrapolated from a Gaussian smearing of 0.2 eV. Each energy had a search for lower electronic states. rev-vdW-DF2's also tested for a magnet, and the other methods have spin only where it found one. Wavenumbers are with the slab held still, so by the reduced mass the stretch of a bond to one of its atoms is too low, by up to about half where that atom is much the lighter. Reactants and products are each at their lowest found, and apart, from runs that aren't among those timed here. For a metal complex that any cycle doses, a whole silane, H2, O2, O3 and N2O, that is only among the forms in which it lands from the gas. Atoms count as bonded within 1.22 times the sum of their covalent radii plus 0.1 Å, and hollows of different stacking aren't told apart.", "search": "The learned potential PET-MAD began 36 scans and 80 guesses with the bonds half made, and refined the lowest. Another learned potential climbed from 32 copies of the lowest tops. DFT tried 2 of the lowest paths, and a lower one may exist. Moves between sites and conformers are taken to be faster than the step. One calculator jumped between all these structures, which is the likely cause of any warning on its trajectory's energy.", "known_errors": ["Against 15 barriers of small molecules on Ru, Rh, Ir and NiAl, derived from measurements (three are those of functionals that match molecular beams, one of them RPBE), the mean absolute error was 0.41 eV (46% of the mean size) in rev-vdW-DF2, 0.50 (55%) in r²SCAN+rVV10, 0.35 (39%) in optB88-vdW and 0.16 (18%) in RPBE. On average rev-vdW-DF2 put the 7 from the gas 0.56 eV (77%) too low, the 5 splittings on the surface 0.29 eV (31%) too low and the 3 recombinations 0.28 eV (22%) too high. In rev-vdW-DF2, 29 differences between them of over 0.2 eV (0.87 on average) were 58% off, and 86% had the right sign. So rev-vdW-DF2 missed our pass mark (0.2 eV and 25%, with differences under 50% off and 85% right in sign). RPBE met it. Trends between faces are barely tested. No measured case had a halogen, a precursor or a large ligand, or was on Mo or a silicide.", "In all 26 whole reactions that were checked against tabulated enthalpies (of metal halides, carbonyls and RuO₄), all four methods put the way from the gaseous precursor to the film too far uphill, by a mean 1.6 to 1.9 eV a molecule (47% to 57% of the mean size). Their spread doesn't show this error, and how it's shared among the steps is unknown.", "A random 162 steps were searched again on PET-MAD alone, about three times as hard and from another seed. In rev-vdW-DF2 its top was over 0.1 eV lower (about 14% of a typical barrier) in 24, and that much higher in 11. Only 10 of the lower ones were converged saddles that lead to the products, and those were at most 0.5 eV lower.", "As a test of the program alone, VASP made r²SCAN+rVV10 single points on the same structures for 1099 steps of smaller fragments without spin. Its barriers differed from our DFT code's by a mean 0.004 eV (0.6% of their mean size), and by at most 0.03."], "outcome": "On the lowest proposed path DFT couldn't converge this step's saddle, so the barrier is only an estimate, which may be too high or too low. The top is no stationary point: DFT relaxed it with its reacting coordinates held where PET-MAD's path was highest, and with springs on any other bond within the adsorbate that was about to part. Its distances from the slab were held too, as a first relaxation slid away from that point or was otherwise unsound. ", "reaction_energy_eV": {"rev-vdW-DF2": 0.85, "r²SCAN+rVV10": 0.87, "optB88-vdW": 0.81, "RPBE": 0.91, "range": "0.10 eV, 12% of their mean size (0.06 eV without RPBE)", "signs": "agree"}, "in_rev-vdW-DF2": {"apart": {"Al(CH3)3Cl*": "Al to 3 W; C to 2 W; H to 1 W; C to 1 W; Cl to 3 W", "WOCl3*": "W to 4 W; Cl to 1 W (×2); O to 1 W", "Al(CH3)2Cl*": "Al to 3 W; C to 1 W; Cl to 1 W", "WO(CH3)Cl3*": "W to 4 W; C to 1 W; H to 1 W; Cl to 1 W (×2); O to 3 W"}, "at_the_top": {"bonds_to_the_slab_Å": {"C10–W(s)": [2.21, 2.51], "H12–W(s)": [2.0], "Cl14–W(s)": [2.7, 2.76, 2.92], "W15–W(s)": [2.66, 2.94, 2.94, 3.32], "Cl16–W(s)": [2.51], "Cl17–W(s)": [2.46], "Cl18–W(s)": [2.5]}, "own_bonds_Å": {"Al1–C2": 1.93, "Al1–C6": 1.94, "C10–H12": 1.16, "Al1–Cl14": 2.25, "W15–Cl16": 2.48, "W15–Cl17": 2.46, "W15–Cl18": 2.46, "W15–O19": 1.73}, "bader_charge_e": -1.56, "bader_charges_e": {"Al1": 2.2, "C2": -0.78, "C6": -0.76, "C10": -0.48, "Cl14": -0.82, "W15": 1.44, "Cl16": -0.58, "Cl17": -0.55, "Cl18": -0.56, "O19": -0.86}, "work_function_eV": {"clean": 5.04, "with_it": 4.18}, "d_band_centre_of_the_bonded_atoms_when_clean_eV": 0.01, "largest_move_of_a_slab_atom_Å": 0.15, "wavenumbers_cm-1": "64i 39i 15 39 47 56 59 62 71 76 81 123 130 132 145 152 162 170 179 185 209 215 244 260 263 276 284 333 374 469 549 593 636 654 686 718 731 769 899 1188 1190 1255 1275 1379 1387 1395 1397 1427 2350 2905 2936 2940 3005 3009 3027 3030 3061"}}, "notes": ["Whatever has over nine atoms other than H is in a wider cell than the rest. Each energy is taken against its own cell's clean slab.", "Past the top further bonds part, to give Al(CH3)2* + WO(CH3)Cl2* + 2 Cl*, so the path doesn't end at the equation's products, and any backward rate follows only from detailed balance."], "notes_on_the_results": {"doubts": ["Al(CH3)3Cl* is 1.35 eV higher in rev-vdW-DF2 in the lowest pose found with no bond past the usual limit."]}, "run_times": ["a search for a fragment's poses with the learned potential PET-MAD (114 atoms): 930 s on 16 vCPUs (Intel Xeon).", "a search for a step's saddles with the learned potential PET-MAD (119 atoms): 3,544 s on 16 vCPUs (AMD EPYC).", "rev-vdW-DF2 search for a saddle and its ends in our DFT code, with the learned potential PET-MAD choosing the steps (119 atoms): 14,848 s on 16 vCPUs (AMD EPYC).", "rev-vdW-DF2 relaxation of a slab in our DFT code (100 atoms): 89 s on 16 vCPUs (AMD EPYC).", "rev-vdW-DF2 single point on a slab in our DFT code, with a search for lower electronic states, 3 runs (100 to 119 atoms): 66 to 1,211 s each on 16 vCPUs (AMD EPYC, Intel Xeon).", "r²SCAN+rVV10 single point on a slab in our DFT code, with a search for lower electronic states, 2 runs (100 to 119 atoms): 371 to 385 s each on 16 vCPUs (AMD EPYC).", "optB88-vdW single point on a slab in our DFT code, with a search for lower electronic states, 2 runs (100 to 119 atoms): 130 to 379 s each on 16 vCPUs (AMD EPYC, Intel Xeon).", "RPBE single point on a slab in our DFT code, with a search for lower electronic states, 2 runs (100 to 119 atoms): 119 to 159 s each on 16 vCPUs (AMD EPYC, Intel Xeon).", "searches for saddles and their ends with a learned potential, and not DFT (119 atoms): 39 s on one shared H100.", "rev-vdW-DF2 relaxation of a held top in our DFT code, with the learned potential PET-MAD choosing the steps (119 atoms): 248 s on 16 vCPUs (AMD EPYC).", "rev-vdW-DF2 force constants of an adsorbate by finite differences in our DFT code, 4 runs (119 atoms): 1,151 to 1,377 s each on 16 vCPUs (AMD EPYC, Intel Xeon)."]}